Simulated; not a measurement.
{"formula": "Cr3SeI4Cl3", "space_group": "P3m1", "property": "magnetocrystalline anisotropy and orbital moments", "method": {"name": "r²SCAN with spin–orbit coupling, in the projected form, by second variation, without the spins' canting", "program": "dft", "known_error": "On insulators with first-row d³ or high-spin d⁵ ions in our tests, it missed the measured anisotropy by up to 0.35 meV per magnetic atom. On eight of those in the DFT code, second variation missed by up to 0.13 meV, which was half of that crystal's measured value, and gave the wrong sign for one with a tiny anisotropy. r²SCAN has no unique form for spins that can tilt. On 60 random magnets with small cells, in the DFT code but with older PAW data and coarser k-meshes, the spin–orbit part in its multicollinear form, which we trust less, differed from the projected form's by a median of 21%, and had the other sign for 6."}, "notes": ["The anisotropy is for 0 K, and includes the dipolar energy. We haven't tested the orbital moments against measurements.", "An element's sites are numbered as they come in the structure.", "The remaining notes are on the crystal's structure and ground state.", "In our tests on five chlorides and bromides, the gap in r²SCAN with a U was up to 1.5 eV too narrow.", "With spin–orbit coupling a gap in r²SCAN+U+rVV10 is usually too narrow, so it needn't be nearer the real one than the gap without.", "r²SCAN+U+rVV10 can choose the wrong magnetic order, or give one to a crystal that really has none."], "caution": "Some of these results are doubtful; see the notes after them.", "values": {"anisotropy_constant_MJ_per_m3": -0.31, "anisotropy_energy_meV_per_magnetic_atom": -0.2, "easy_plane_at_right_angles_to": "c", "direction_is_clear_of_the_known_error": false, "field_that_turns_it_out_of_the_plane_T": 2.3, "spin_magnetisation_T": 0.33, "orbital_moments_μB": {"spins along c": {"Cr": 0.021, "Se": 0.01, "I1": 0.01, "I2": 0.025}, "spins along a": {"Cr": 0.018, "Se": 0.011, "I1": 0.012, "I2": 0.021}}}, "structure": {"cell": {"a": 7.551, "c": 6.35}, "sites": [["Cr", "3d", 0.1547, 0.8453, 0], ["Se", "1a", 0, 0, 0.2299], ["I", "1b", "1/3", "2/3", 0.7484], ["I", "3d", 0.5012, 0.4988, 0.2384], ["Cl", "3d", 0.8506, 0.1494, 0.7917]], "relaxed_in": "r²SCAN+U+rVV10 (U = 1 eV on Cr)", "starting_structure": "a calculated one, made by putting other elements into a structure from the Materials Project or the Crystallography Open Database and relaxing it with the learned potential PET-OMat"}, "ground_state": {"method": "r²SCAN+U+rVV10", "program": "dft", "energy_above_hull_meV_per_atom": 41, "magnetic_order": "ferromagnetic"}, "notes_on_the_results": {"notes": ["Spin–orbit coupling is added to the collinear state by second variation. In r²SCAN the spin moments within atomic spheres are Cr 2.86, Se −0.18, I1 −0.05, I2 −0.08 μB. This calculation leaves out the U, so its moments and gap differ from the ground state's. Without spin–orbit coupling, and on a rough k-mesh, the gap is about 1.2 eV.", "The spins come out lying in the plane at right angles to c. Along c they cost 0.202 meV per magnetic atom more, so K = −0.309 MJ/m³, to within about 0.043 from the k-points and their smearing. In our tests on insulators semilocal functionals have missed by as much as this K, so which direction is easiest is in some doubt.", "In meV per magnetic atom, the energy along a less that along c is made of −0.175 from spin–orbit coupling in second variation and −0.027 from the dipolar fields between the atoms (without a sample's shape). Half the change in each element's spin–orbit energy is Cr +0.008, Se −0.043, I −0.149, Cl +0.008. That splits what two elements cause together equally between them, and would add up to the first part if second order were exact.", "Orbital moments are means over a site's atoms, projected on orthogonalised (Löwdin) atomic orbitals, in second variation, and positive where parallel to the atom's spin.", "As a magnet it has no easy axis, and so no magnetic hardness.", "The dipolar part is summed over the spin density of the run without spin–orbit coupling. It leaves out each atom's field on itself, taking an atom to be all the points that lie nearest to it. With touching spheres as the atoms, it would be −0.026 meV per magnetic atom, in place of −0.027.", "In its projected form, r²SCAN sees the spin density only along the direction that is being tested, so a tilt of the spins away from that direction has no exchange field. Symmetry lets the spins cant when they lie along some of these directions. The projected form leaves out the energy of that canting, which can exceed the whole anisotropy, and reverse its sign. Second variation in the multicollinear form, which includes canting but can also give an ion a false anisotropy, above all one of spin ½, would make the whole energy along a less that along c −0.255 meV per magnetic atom, in place of −0.202.", "The finest k-mesh has 288 points, with a smearing of 0.05 eV. The directions are compared by their free energies at that smearing. The PAW data and the cutoff, of 528 eV, are the defaults of the DFT code."]}, "run_times": {"this_property": ["r²SCAN single point (11 atoms, 36 k-points, spin-polarised): 28 s on 4 vCPUs (Intel Xeon).", "NumPy and SciPy, dipolar sum over the spin density: 13 s on 4 vCPUs (Intel Xeon).", "r²SCAN single point with force-theorem magnetic anisotropy, continued from the converged state, 2 runs (11 atoms, 36 k-points, 288-point k-mesh for the non-self-consistent bands, spin-polarised): 2.7 to 3.1 min each on 4 vCPUs (Intel Xeon).", "Together these used 26 vCPU-minutes."]}}